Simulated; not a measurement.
{"formula": "CaRu2Al10", "space_group": "Cmcm", "property": "plasma frequency and Fermi velocity", "method": {"name": "r²SCAN", "program": "The DFT code and BoltzTraP2 26.3.1", "known_error": "In our tests on 28 metals, its plasma frequencies missed the measured ones by 13% in the median and were mostly too high, most of all in the magnets Fe and FeSn, at 1.7 and 2.6 times the measured."}, "notes": ["BoltzTraP2 interpolated the bands from 1547 irreducible k-points. The sums over the Fermi surface are at 300 K, without spin–orbit coupling. The plasma frequency is Drude's, unscreened. All electrons are taken to have one mean free path λ, which isn't calculated. Correlations that make electrons heavier are left out."], "structure": {"cell": {"a": 9.063, "b": 10.247, "c": 9.089}, "sites": [["Ca", "4c", 0, 0.1244, 0.25], ["Ru", "8d", 0.25, 0.25, 0], ["Al", "8e", 0.2267, 0, 0], ["Al", "8f", 0, 0.1578, 0.5997], ["Al", "8f", 0, 0.3763, 0.0463], ["Al", "8g", 0.151, 0.6291, 0.25], ["Al", "8g", 0.2255, 0.3634, 0.25]], "relaxed_in": "r²SCAN", "starting_structure": "a calculated one from the Alexandria database"}, "values": {"plasma_frequency_eV": 2.44, "rms_fermi_velocity_1e5_m_per_s": 3.52, "resistivity_times_mean_free_path_1e-16_ohm_m2": 31.7, "lowest_plasma_frequency_eV": 2.17, "highest_plasma_frequency_eV": 2.63, "resistivity_times_mean_free_path_along_best_axis_1e-16_ohm_m2": 27.4, "resistivity_times_mean_free_path_along_worst_axis_1e-16_ohm_m2": 41.4}, "ground_state": {"method": "r²SCAN", "program": "dft", "energy_above_hull_meV_per_atom": 0, "magnetic_order": "none"}, "notes_on_the_results": {"notes": ["The plasma frequency is 2.63 eV along c, 2.50 along b and 2.17 along a, with a root mean square of 2.44. On their own k-mesh, these sums have 0.30 states per eV and atom at the Fermi level.", "The resistivity times λ is 27.4 × 10⁻¹⁶ Ω m² along c, 29.3 along b and 41.4 along a, with a harmonic mean of 31.7."]}, "run_times": {"this_property": ["r²SCAN single point with band energies, 10 runs (26 atoms, 108 k-points): from 13 s (bands at 42 k-points) to 87 s (bands at 244 k-points) on 16 vCPUs, summing to 7.8 min.", "BoltzTraP2, band interpolation and Boltzmann transport, 5 runs (26 atoms, 7 bands): from 3 s (42 irreducible k-points) to 18 s (1,547 irreducible k-points) on 4 vCPUs (AMD EPYC), summing to 34 s.", "Together these used 2.1 vCPU-hours."]}}